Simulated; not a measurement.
{"material": "ScPt on ZnO(10-10)", "family": "contacts to zinc oxide and gallium oxide", "design": {"semiconductor": "ZnO", "face": "(10-10)", "contact": "ScPt"}, "name": "ScPt on ZnO(10-10)", "semiconductor": "ZnO", "semiconductor_face": "(10-10)", "contact": "ScPt", "contact_structure": "relaxed from COD 1523662", "contact_space_group": "Pm-3m", "spin": "none, so any magnetic order is left out", "terminating_element": null, "segregated_element": null, "method": "Periodic cells of alternating semiconductor and contact, each with two interfaces and its own orientation of the contact, which takes the strain. The learned potential PET-MAD chose each cell's endings and arrangement. Our DFT code then relaxed all but the semiconductor's middle in r²SCAN (PAW, 480 eV). A barrier joins r²SCAN's Fermi level to the bulk's HSE06 band edges through the electrostatic potential in that middle, with spin–orbit coupling in the valence edge. It and the interface energy are means of the cell's two interfaces. The interface energy is against the bulk semiconductor and the strained contact, whose strain energy is the learned potential's, at the chemical potentials given, which are in the middle of any range that is left free, and against the pure element for any added atoms. That with no reservoir has each cell at the potentials that favour it least, of those that the two crystals allow. A relaxation has settled once its forces are under 0.12 eV/Å and the next step promises under 0.03 eV, or once they are under 0.35 eV/Å and two steps have gained under 0.03 eV.", "check_against_measurements": {"summary": "This method failed its comparison with measurements on such contacts. Against published electron barriers of 28 contacts on ZnO and β-Ga₂O₃, it was 0.57 eV off (root mean square), and 0.28 eV too low on average. The difference between two contacts was 0.75 eV off, which is worse than the 0.25 eV of predicting none, as it makes barriers vary with the metal far more than measured ones do. Compounds and interface energies are unchecked. That comparison came before the search was made to favour stoichiometric faces, and a rerun of most of its cases was still worse than predicting none. The calculated gaps of ZnO and β-Ga₂O₃ are only 2.50 and 4.19 eV, against a measured 3.35 (as quoted in Allen's thesis, University of Canterbury, 2008) and 4.88 (as quoted by Mock et al., Physical Review B 96, 245205, 2017), so hole barriers are probably too low. So these values are this method's, and aren't known to be a real contact's.", "properties": {}}, "notes": ["every interface is clean and at 0 K; the search lets the outer 3 to 4 Å of each crystal mix, which for a reactive metal can take up most or all of the contact, as that may be only 11 Å thick", "the search is short and can miss the lowest arrangement, and the barriers have no image lowering or band bending", "the k-mesh is shifted to leave out the zone's centre, so states at a band's very edge aren't sampled; a negative barrier means that the Fermi level lies in the band, and its size is rough", "VASP supplied the band edges' small steps from the k-mesh to the true extrema, and the spin–orbit shift", "in choosing the cells, any more or less O than a stoichiometric face has was priced at whichever end of the semiconductor's range of chemical potentials favours it least"], "caution": "Some of these results are doubtful; see the notes after them.", "electron_barrier_eV": -0.31, "hole_barrier_eV": 2.81, "hse06_band_gap_eV": 2.5, "interface_energy_J_per_m2": -2.17, "interface_energy_with_no_reservoir_J_per_m2": -0.46, "values_are": "means over the cells", "cells_without_a_result": 0, "barrier_standard_error_eV": 0.27, "barrier_standard_error_is": "from the 0.27 eV by which such a contact's cells usually scatter", "chemical_potentials_against_the_elements_eV": {"Zn": -1.64, "O": -1.64, "Sc": -1.32, "Pt": -1.32}, "cells": [{"contact_face": "(100)", "contact_strains_percent": [6.1, -1.4], "area_angstrom2": 67.7, "formula": "O67Pt24Sc30Zn63", "electron_barrier_eV": -0.31, "hole_barrier_eV": 2.81, "interface_energy_J_per_m2": -2.17, "rough_electron_barriers_at_the_semiconductors_upper_and_lower_faces_from_the_field_in_its_middle_eV": [-0.43, -0.19], "k_mesh": [4, 4, 1], "largest_force_eV_per_angstrom": 0.114, "relaxation_settled": true, "thickest_mixed_layer_angstrom": 2.4, "contact_atoms": 54, "contact_atoms_over_3.6_angstrom_from_the_semiconductors": 27, "structure_from_the_learned_potential": {"lattice_angstrom": [[6.478, 0.0, 0.0], [0.0, 10.451, 0.0], [-1.582, 1.055, 37.323]], "species": ["Sc", "Sc", "Sc", "Sc", "Sc", "Sc", "Pt", "Pt", "Pt", "Pt", "Pt", "Pt", "Zn", "Zn", "Sc", "Sc", "Sc", "Sc", "O", "Zn", "Zn", "O", "O", "O", "O", "Sc", "Sc", "O", "O", "Zn", "Zn", "Zn", "Zn", "O", "O", "O", "O", "O", "Zn", "O", "Zn", "Zn", "Zn", "O", "O", "Zn", "Zn", "Zn", "Zn", "O", "O", "O", "O", "O", "O", "Zn", "Zn", "Zn", "Zn", "Zn", "O", "Zn", "O", "Zn", "O", "Zn", "O", "Zn", "O", "Zn", "O", "Zn", "O", "Zn", "O", "Zn", "O", "Zn", "O", "Zn", "O", "Zn", "O", "Zn", "O", "Zn", "O", "Zn", "O", "Zn", "O", "Zn", "O", "Zn", "O", "Zn", "O", "Zn", "O", "Zn", "O", "Zn", "O", "Zn", "O", "Zn", "O", "Zn", "O", "Zn", "O", "Zn", "O", "Zn", "O", "Zn", "O", "Zn", "O", "Zn", "O", "Zn", "O", "Zn", "Zn", "Zn", "Zn", "O", "O", "O", "O", "O", "Zn", "O", "Zn", "Zn", "O", "O", "Zn", "Sc", "Zn", "O", "O", "Sc", "O", "O", "Zn", "O", "O", "Sc", "Sc", "Sc", "Sc", "Zn", "Pt", "Pt", "Pt", "Pt", "Pt", "Pt", "Sc", "Sc", "Sc", "Sc", "Sc", "Sc", "Pt", "Pt", "Pt", "Pt", "Pt", "Pt", "Sc", "Sc", "Sc", "Sc", "Sc", "Sc", "Pt", "Pt", "Pt", "Pt", "Pt", "Pt"], "cartesian_positions_angstrom": [[3.228, 8.141, -17.142], [-0.004, 8.064, -17.022], [-0.002, 1.331, -16.745], [-0.002, 4.492, -16.75], [3.237, 4.471, -16.761], [3.233, 1.278, -16.655], [1.569, 9.865, -15.552], [4.899, 9.881, -15.561], [4.847, 6.302, -15.511], [1.624, 6.308, -15.508], [1.476, 3.148, -14.746], [4.984, 3.138, -14.751], [3.245, 8.082, -14.542], [-0.014, 8.171, -14.241], [0.001, 0.652, -13.492], [3.234, 5.012, -13.486], [-0.004, 5.238, -13.469], [3.244, 0.245, -13.326], [3.242, 8.71, -12.62], [1.882, 2.714, -12.247], [4.591, 2.715, -12.248], [1.572, 0.581, -12.177], [4.912, 0.581, -12.174], [4.799, 5.752, -12.154], [1.668, 5.76, -12.155], [1.587, 7.763, -12.093], [4.883, 7.754, -12.076], [1.622, 3.139, -10.327], [4.855, 3.137, -10.328], [1.6, 10.438, -10.271], [4.876, 10.439, -10.268], [4.843, 5.094, -10.224], [1.627, 5.098, -10.228], [1.58, 8.4, -10.22], [4.894, 8.402, -10.21], [3.238, 0.541, -9.374], [-0.003, 5.767, -9.36], [3.235, 5.8, -9.349], [-0.001, 2.544, -9.362], [0.0, 0.564, -9.34], [3.238, 2.526, -9.339], [3.235, 7.77, -9.249], [0.0, 7.728, -9.207], [-0.0, 3.193, -7.519], [3.238, 3.198, -7.513], [3.238, 10.424, -7.443], [3.237, 5.171, -7.429], [-0.002, 5.162, -7.428], [-0.001, 10.424, -7.429], [3.238, 8.44, -7.456], [0.0, 8.44, -7.433], [1.616, 5.828, -6.552], [4.858, 5.828, -6.552], [4.854, 0.61, -6.549], [1.622, 0.61, -6.548], [4.859, 2.588, -6.536], [1.617, 2.589, -6.535], [4.853, 7.807, -6.491], [1.623, 7.806, -6.49], [4.857, 0.007, -4.647], [4.857, 8.478, -4.672], [4.858, 5.22, -4.643], [4.858, 3.243, -4.696], [1.62, 0.007, -4.647], [1.62, 8.478, -4.671], [1.619, 5.22, -4.643], [1.619, 3.243, -4.696], [3.239, 7.846, -3.74], [3.239, 5.866, -3.74], [3.239, 2.62, -3.74], [3.239, 0.64, -3.74], [6.478, 7.846, -3.74], [6.478, 5.866, -3.74], [6.478, 2.62, -3.74], [6.478, 0.64, -3.74], [6.478, 0.008, -1.87], [6.478, 8.479, -1.87], [6.478, 5.233, -1.87], [6.478, 3.253, -1.87], [3.239, 0.008, -1.87], [3.239, 8.479, -1.87], [3.239, 5.233, -1.87], [3.239, 3.253, -1.87], [4.858, 7.846, -0.935], [4.858, 5.866, -0.935], [4.858, 2.62, -0.935], [4.858, 0.64, -0.935], [1.619, 7.846, -0.935], [1.619, 5.866, -0.935], [1.619, 2.62, -0.935], [1.619, 0.64, -0.935], [1.619, 0.008, 0.935], [1.619, 8.479, 0.935], [1.619, 5.233, 0.935], [1.619, 3.253, 0.935], [4.858, 0.008, 0.935], [4.858, 8.479, 0.935], [4.858, 5.233, 0.935], [4.858, 3.253, 0.935], [6.478, 7.846, 1.87], [6.478, 5.866, 1.87], [6.478, 2.62, 1.87], [6.478, 0.64, 1.87], [3.239, 7.846, 1.87], [3.239, 5.866, 1.87], [3.239, 2.62, 1.87], [3.239, 0.64, 1.87], [3.239, 0.008, 3.74], [3.239, 8.479, 3.74], [3.239, 5.233, 3.74], [3.239, 3.253, 3.74], [6.478, 0.008, 3.74], [6.478, 8.479, 3.74], [6.478, 5.233, 3.74], [6.478, 3.253, 3.74], [1.618, 7.827, 4.637], [1.615, 5.85, 4.705], [1.617, 2.635, 4.648], [1.613, 0.657, 4.648], [4.859, 7.844, 4.649], [4.861, 5.863, 4.685], [4.86, 2.615, 4.642], [4.866, 0.639, 4.675], [1.554, 10.384, 6.432], [4.848, 5.208, 6.504], [4.942, 10.414, 6.493], [1.612, 5.244, 6.55], [1.609, 3.257, 6.57], [4.875, 8.442, 6.571], [1.596, 8.417, 6.565], [4.873, 3.226, 6.574], [3.227, 0.58, 7.263], [3.232, 2.608, 7.399], [3.25, 5.87, 7.45], [0.013, 2.558, 7.468], [3.238, 7.86, 7.464], [0.038, 0.594, 7.498], [6.436, 5.807, 7.552], [6.468, 7.835, 7.524], [3.116, 0.248, 9.195], [3.534, 5.553, 9.358], [3.223, 8.616, 9.394], [0.036, 3.177, 9.426], [6.47, 5.208, 9.474], [3.201, 2.387, 9.434], [0.024, 8.404, 9.441], [0.367, 0.149, 9.493], [1.702, 5.985, 9.932], [4.928, 0.291, 9.976], [1.661, 7.851, 10.593], [4.905, 2.362, 10.637], [4.906, 8.724, 10.65], [1.654, 2.609, 10.769], [4.584, 5.628, 11.495], [0.188, 0.818, 12.278], [3.188, 0.495, 12.509], [6.368, 3.904, 12.653], [3.354, 3.606, 12.678], [6.334, 7.398, 12.737], [3.382, 7.606, 12.773], [1.683, 5.641, 13.777], [1.574, 9.209, 13.916], [4.946, 2.041, 14.048], [4.912, 9.3, 14.054], [1.625, 2.115, 14.078], [4.845, 5.63, 14.194], [3.264, 0.392, 15.769], [3.275, 7.53, 15.714], [3.234, 3.893, 15.672], [0.029, 0.334, 15.801], [0.026, 7.362, 15.713], [0.074, 3.966, 15.648], [1.649, 9.111, 17.218], [1.679, 5.647, 17.162], [1.644, 2.173, 17.266], [4.9, 9.126, 17.302], [4.886, 5.635, 17.294], [4.897, 2.22, 17.23], [3.303, 0.622, 18.841], [3.24, 7.26, 18.818], [3.23, 3.87, 18.807], [0.001, 0.66, 18.874], [0.068, 7.245, 18.81], [0.075, 3.91, 18.795]]}, "structure_relaxed_in_r2scan": {"lattice_angstrom": [[6.478, 0.0, 0.0], [0.0, 10.451, 0.0], [-1.598, 1.015, 37.436]], "species": ["Sc", "Sc", "Sc", "Sc", "Sc", "Sc", "Pt", "Pt", "Pt", "Pt", "Pt", "Pt", "Zn", "Zn", "Sc", "Sc", "Sc", "Sc", "O", "Zn", "Zn", "O", "O", "O", "O", "Sc", "Sc", "O", "O", "Zn", "Zn", "Zn", "Zn", "O", "O", "O", "O", "O", "Zn", "O", "Zn", "Zn", "Zn", "O", "O", "Zn", "Zn", "Zn", "Zn", "O", "O", "O", "O", "O", "O", "Zn", "Zn", "Zn", "Zn", "Zn", "O", "Zn", "O", "Zn", "O", "Zn", "O", "Zn", "O", "Zn", "O", "Zn", "O", "Zn", "O", "Zn", "O", "Zn", "O", "Zn", "O", "Zn", "O", "Zn", "O", "Zn", "O", "Zn", "O", "Zn", "O", "Zn", "O", "Zn", "O", "Zn", "O", "Zn", "O", "Zn", "O", "Zn", "O", "Zn", "O", "Zn", "O", "Zn", "O", "Zn", "O", "Zn", "O", "Zn", "O", "Zn", "O", "Zn", "O", "Zn", "O", "Zn", "O", "Zn", "Zn", "Zn", "Zn", "O", "O", "O", "O", "O", "Zn", "O", "Zn", "Zn", "O", "O", "Zn", "Sc", "Zn", "O", "O", "Sc", "O", "O", "Zn", "O", "O", "Sc", "Sc", "Sc", "Sc", "Zn", "Pt", "Pt", "Pt", "Pt", "Pt", "Pt", "Sc", "Sc", "Sc", "Sc", "Sc", "Sc", "Pt", "Pt", "Pt", "Pt", "Pt", "Pt", "Sc", "Sc", "Sc", "Sc", "Sc", "Sc", "Pt", "Pt", "Pt", "Pt", "Pt", "Pt"], "cartesian_positions_angstrom": [[3.233, 8.176, -17.176], [-0.002, 8.124, -17.062], [0.0, 1.366, -16.781], [0.002, 4.523, -16.755], [3.233, 4.55, -16.799], [3.232, 1.358, -16.673], [1.571, 9.911, -15.568], [4.896, 9.918, -15.587], [4.852, 6.378, -15.547], [1.627, 6.394, -15.539], [1.496, 3.071, -14.794], [4.964, 3.077, -14.804], [3.25, 8.121, -14.539], [-0.015, 8.225, -14.255], [0.002, 0.736, -13.493], [3.233, 4.992, -13.455], [-0.005, 5.176, -13.485], [3.24, 0.299, -13.33], [3.241, 8.789, -12.602], [1.919, 2.741, -12.24], [4.552, 2.742, -12.245], [1.562, 0.646, -12.163], [4.913, 0.65, -12.164], [4.823, 5.76, -12.159], [1.647, 5.767, -12.16], [1.602, 7.772, -12.139], [4.869, 7.764, -12.122], [1.607, 3.164, -10.29], [4.869, 3.161, -10.294], [1.599, 10.452, -10.297], [4.877, 10.455, -10.297], [4.849, 5.11, -10.247], [1.625, 5.114, -10.25], [1.586, 8.42, -10.242], [4.89, 8.423, -10.234], [3.238, 0.555, -9.374], [-0.002, 5.807, -9.369], [3.237, 5.83, -9.365], [-0.001, 2.548, -9.356], [-0.0, 0.564, -9.334], [3.238, 2.548, -9.359], [3.236, 7.804, -9.282], [0.001, 7.772, -9.236], [-0.001, 3.208, -7.494], [3.239, 3.21, -7.505], [3.238, 10.435, -7.468], [3.238, 5.186, -7.468], [-0.001, 5.179, -7.464], [-0.0, 10.431, -7.444], [3.238, 8.449, -7.46], [0.0, 8.447, -7.432], [1.619, 5.835, -6.556], [4.857, 5.835, -6.556], [4.852, 0.617, -6.547], [1.624, 0.617, -6.547], [4.856, 2.598, -6.542], [1.62, 2.598, -6.542], [4.851, 7.812, -6.505], [1.625, 7.812, -6.504], [4.857, 0.008, -4.661], [4.857, 8.477, -4.668], [4.858, 5.224, -4.662], [4.858, 3.245, -4.685], [1.62, 0.008, -4.661], [1.62, 8.478, -4.668], [1.619, 5.223, -4.662], [1.62, 3.245, -4.685], [3.239, 7.846, -3.74], [3.239, 5.866, -3.74], [3.239, 2.62, -3.74], [3.239, 0.64, -3.74], [6.478, 7.846, -3.74], [6.478, 5.866, -3.74], [6.478, 2.62, -3.74], [6.478, 0.64, -3.74], [6.478, 0.008, -1.87], [6.478, 8.479, -1.87], [6.478, 5.233, -1.87], [6.478, 3.253, -1.87], [3.239, 0.008, -1.87], [3.239, 8.479, -1.87], [3.239, 5.233, -1.87], [3.239, 3.253, -1.87], [4.858, 7.846, -0.935], [4.858, 5.866, -0.935], [4.858, 2.62, -0.935], [4.858, 0.64, -0.935], [1.619, 7.846, -0.935], [1.619, 5.866, -0.935], [1.619, 2.62, -0.935], [1.619, 0.64, -0.935], [1.619, 0.008, 0.935], [1.619, 8.479, 0.935], [1.619, 5.233, 0.935], [1.619, 3.253, 0.935], [4.858, 0.008, 0.935], [4.858, 8.479, 0.935], [4.858, 5.233, 0.935], [4.858, 3.253, 0.935], [6.478, 7.846, 1.87], [6.478, 5.866, 1.87], [6.478, 2.62, 1.87], [6.478, 0.64, 1.87], [3.239, 7.846, 1.87], [3.239, 5.866, 1.87], [3.239, 2.62, 1.87], [3.239, 0.64, 1.87], [3.239, 0.008, 3.74], [3.239, 8.479, 3.74], [3.239, 5.233, 3.74], [3.239, 3.253, 3.74], [6.478, 0.008, 3.74], [6.478, 8.479, 3.74], [6.478, 5.233, 3.74], [6.478, 3.253, 3.74], [1.619, 7.828, 4.656], [1.615, 5.851, 4.692], [1.617, 2.637, 4.672], [1.615, 0.658, 4.634], [4.858, 7.84, 4.666], [4.861, 5.859, 4.678], [4.861, 2.62, 4.669], [4.864, 0.644, 4.652], [1.56, 10.4, 6.444], [4.847, 5.224, 6.526], [4.935, 10.422, 6.491], [1.617, 5.259, 6.563], [1.614, 3.273, 6.572], [4.868, 8.444, 6.563], [1.601, 8.425, 6.556], [4.878, 3.239, 6.58], [3.235, 0.597, 7.255], [3.237, 2.622, 7.417], [3.248, 5.887, 7.453], [0.022, 2.556, 7.495], [3.237, 7.865, 7.49], [0.026, 0.605, 7.451], [6.445, 5.819, 7.54], [6.468, 7.845, 7.528], [3.118, 0.266, 9.202], [3.562, 5.587, 9.389], [3.198, 8.646, 9.381], [0.034, 3.177, 9.425], [6.477, 5.211, 9.479], [3.178, 2.407, 9.42], [0.024, 8.401, 9.416], [0.395, 0.168, 9.482], [1.712, 6.004, 9.918], [4.949, 0.309, 9.924], [1.651, 7.863, 10.592], [4.888, 2.345, 10.639], [4.913, 8.741, 10.632], [1.635, 2.567, 10.777], [4.651, 5.675, 11.512], [0.144, 0.672, 12.343], [3.169, 0.631, 12.466], [6.344, 3.851, 12.689], [3.355, 3.708, 12.689], [6.348, 7.532, 12.78], [3.388, 7.6, 12.809], [1.651, 5.657, 13.849], [1.616, 9.28, 13.965], [4.907, 2.063, 14.064], [4.896, 9.357, 14.075], [1.612, 2.142, 14.089], [4.863, 5.658, 14.214], [3.268, 0.458, 15.837], [3.248, 7.447, 15.756], [3.244, 3.911, 15.711], [0.015, 0.438, 15.872], [0.023, 7.44, 15.749], [0.033, 3.929, 15.699], [1.648, 9.147, 17.266], [1.641, 5.674, 17.205], [1.642, 2.213, 17.352], [4.875, 9.142, 17.336], [4.877, 5.664, 17.337], [4.881, 2.233, 17.322], [3.274, 0.6, 18.917], [3.248, 7.287, 18.879], [3.23, 3.954, 18.87], [0.009, 0.62, 18.939], [0.026, 7.284, 18.882], [0.048, 3.959, 18.86]]}}], "notes_on_the_results": {"notes": ["in cell 1 one or more of the contact's atoms have at least four O neighbours, as in their oxide, which the mixed layer's thickness can miss; the barrier is that of this reacted interface", "at electron barriers under 0.37 eV the Fermi level is inside r²SCAN's own conduction band, whose electrons may hold the barrier up", "in its cell the two crystals have mixed, so the interface isn't abrupt: the barrier there is that of the mixed layer found, and not of the contact's own crystal and face, and the interface energy includes the heat of that reaction, as far as this thin cell and short search let it go", "the search could add or remove atoms at the chemical potentials given, as if from a reservoir, and the interface energy includes what that gained; had the two crystals been their only source, with pure elements left over, the same cells would give −0.46 J/m², or less if those elements reacted in turn"]}, "run_times": ["structure search with the learned potential PET-MAD (184 atoms): 846 s on 16 vCPUs (AMD EPYC).", "r²SCAN relaxation in our DFT code (184 atoms): 773 s on 16 vCPUs (Intel Xeon).", "r²SCAN single point in our DFT code (184 atoms): 2,482 s on 16 vCPUs (Intel Xeon)."]}